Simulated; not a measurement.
{"material": "amorphous Ge₂₅Ga₂₀As₆Se₄₉", "nominal_atomic_percent": {"As": 6.0, "Ga": 20.0, "Ge": 25.0, "Se": 49.0}, "how_its_cells_were_made": "A learned potential (a NEP) cooled 6 melts of about 100 atoms (starting temperature 1200 K) at 0.7 K/ps, under 0.3 GPa, and another, PET-MAD, annealed them. VASP, in r²SCAN+rVV10 without spin, then relaxed each glass's atoms and volume at 0 K. The melts were cooled under a load, which was chosen to bring six trial glasses near their measured densities. So fast a quench leaves more disorder than a real glass has, and the composition may really crystallise or unmix.", "cell": "Number 1 of 6. One cell's values scatter about the glass's.", "atoms_in_the_cell": {"As": 6, "Ga": 20, "Ge": 25, "Se": 49}, "structure": {"method": "A learned potential's quench, last relaxed in r²SCAN+rVV10 by our DFT code.", "cubic_cell_side_angstrom": 13.703, "positions_angstrom": {"As": [[5.73, 1.76, 12.81], [5.81, 3.32, 1.01], [4.25, 0.64, 2.82], [10.63, 11.67, 12.97], [0.66, 6.29, 12.77], [5.4, 12.16, 6.18]], "Ga": [[5.37, 8.32, 7.31], [9.54, 5.57, 3.1], [4.75, 0.85, 6.05], [6.6, 5.24, 13.4], [1.29, 9.04, 7.59], [0.27, 9.2, 1.33], [8.6, 8.21, 5.92], [0.58, 1.9, 1.02], [1.46, 2.78, 5.0], [0.57, 5.05, 8.39], [8.27, 11.21, 12.65], [12.36, 0.29, 4.29], [1.45, 13.36, 9.48], [10.09, 5.14, 0.03], [8.41, 9.49, 9.51], [8.9, 13.15, 9.67], [10.9, 9.26, 12.88], [2.81, 5.08, 12.77], [4.88, 11.41, 0.53], [11.72, 11.32, 10.79]], "Ge": [[5.32, 12.29, 3.74], [5.5, 0.06, 0.78], [10.87, 13.48, 1.13], [7.41, 2.4, 8.26], [8.09, 5.01, 11.23], [12.65, 10.3, 4.67], [0.31, 3.25, 10.2], [4.69, 4.56, 6.59], [0.96, 8.3, 11.35], [9.48, 11.37, 3.93], [3.57, 4.31, 1.35], [7.51, 11.95, 2.66], [4.24, 8.15, 0.56], [10.35, 1.31, 10.51], [11.43, 10.81, 2.5], [12.73, 6.67, 5.39], [3.09, 11.3, 5.99], [1.81, 11.82, 3.78], [6.07, 5.06, 4.35], [10.54, 2.64, 2.32], [3.47, 1.52, 11.99], [1.86, 10.67, 11.69], [11.05, 1.54, 12.94], [7.56, 5.79, 8.87], [12.45, 1.09, 7.64]], "Se": [[10.31, 7.4, 4.47], [8.2, 4.32, 7.11], [13.47, 12.31, 5.64], [1.54, 3.52, 2.57], [9.15, 7.51, 8.25], [12.88, 3.05, 13.17], [4.22, 5.99, 2.93], [1.67, 7.31, 9.21], [12.74, 2.48, 5.27], [4.95, 2.45, 7.98], [10.41, 5.56, 11.42], [3.24, 8.76, 6.1], [1.71, 7.29, 0.99], [8.14, 0.35, 7.51], [11.58, 8.45, 1.41], [12.68, 8.93, 6.73], [7.07, 12.52, 11.08], [4.76, 6.55, 12.36], [5.11, 6.16, 8.55], [0.54, 11.09, 0.0], [10.15, 11.19, 8.92], [0.94, 9.34, 3.68], [2.21, 4.8, 6.28], [7.11, 10.27, 0.93], [12.14, 5.5, 7.4], [2.17, 11.22, 8.31], [3.66, 13.46, 10.41], [2.11, 0.47, 13.58], [10.01, 13.65, 4.52], [1.12, 1.77, 8.31], [9.16, 2.89, 0.13], [6.13, 9.93, 8.9], [8.66, 10.57, 6.01], [2.41, 0.69, 5.55], [8.3, 6.51, 1.06], [13.04, 13.28, 10.64], [7.85, 0.15, 1.34], [11.32, 2.86, 8.99], [13.26, 13.66, 2.05], [8.59, 8.82, 11.86], [8.96, 3.47, 3.97], [7.98, 2.59, 10.6], [4.15, 9.99, 12.44], [5.82, 1.93, 4.17], [11.59, 5.02, 1.91], [6.39, 7.65, 5.17], [2.94, 3.56, 10.87], [12.27, 8.86, 10.85], [4.03, 10.54, 2.7]]}}, "density": {"method": "The volume that VASP's r²SCAN+rVV10 gave after the learned potential's quench.", "known_error": "It was about 4% under the measured density in 32 chalcogenide glasses and films.", "g_per_cm3": 4.86}, "thermal_conductivity": {"method": "Calculated by the harmonic theory of Allen and Feldman, in r²SCAN+rVV10 without spin, by our plane-wave PAW DFT code. That relaxed the cell's atoms again at its volume, to 0.003 eV/Å, and found its force constants by perturbation theory, at 420 eV and Γ. They were interpolated to 4×4×4 wavevectors, with the long-ranged forces of the Born charges. A mode's diffusivity sums its couplings to the others by the heat flux, and we gave that sum's delta function a Gaussian's standard deviation of 0.46 meV, which is four spacings of the lower half of the modes. The modes have Bose–Einstein statistics, and the structure is frozen at every temperature. Anharmonicity, the long free paths of sound waves, any electrons' heat and a film's interfaces are left out.", "known_error": "It usually reads low, and it failed its check on changes. For about 35 chalcogenide glasses and films at room temperature, it gave a median of about 0.75 of the measured value, and 0.6 to 1.15 for eight in ten. Most bulk selenides read about 0.7, as did Ge₂Sb₂Te₅, the best-measured film, while one laboratory's films and two Te-rich glasses mostly read high. It followed the changes among bulk Ge–Ga–Se glasses, but among like tellurides it did worse than assuming none. Other temperatures are unchecked, and many such glasses soften or crystallise below 600 K.", "at_300_k_w_per_m_k": 0.229, "along_x_y_and_z_at_300_k_w_per_m_k": [0.218, 0.226, 0.243], "by_temperature_w_per_m_k": {"100 K": 0.198, "150 K": 0.215, "200 K": 0.223, "250 K": 0.227, "300 K": 0.229, "400 K": 0.231, "500 K": 0.232, "600 K": 0.233}}, "dielectric_response": {"method": "Perturbation theory in r²SCAN+rVV10 by our DFT code, on one shifted k-point, with the ions' part from the harmonic modes at Γ. One soft mode can dominate that part in a cell.", "known_error": "These weren't checked against measurements, and defect levels in a quenched cell's gap can inflate them. In 99 chalcogenide cells the electronic constant was a median 6% above that of a method in VASP, and the static one 9%. In this cell, the program warned that the k-points may be too few for this response.", "electronic_dielectric_constant": 9.67, "static_dielectric_constant": 16.4, "mean_born_charges_e": {"As": -0.66, "Ga": 2.49, "Ge": 1.97, "Se": -1.94}}, "run_times": ["r²SCAN+rVV10 relaxation, perturbation theory with a field and Allen–Feldman sums in our DFT code (100 atoms): 2,945 s on 16 vCPUs (AMD EPYC)."]}